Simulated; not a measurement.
{"formula": "Ca3Fe2Si3O12", "space_group": "Ia-3d", "property": "the elastic constants, and the bulk, shear and Young's moduli", "method": {"name": "small strains, starting from the crystal as relaxed in revTPSS", "program": "VASP 6.6.1", "run_in": "revTPSS", "as_run": ["VASP strained the relaxed crystal, in revTPSS."], "in_general": "The cell is strained slightly along each independent direction, its atoms are relaxed, and the elastic constants are read from the stresses, in the ground state's own method and magnetic order. The moduli are Hill's means for a dense polycrystal at 0 K. They say how a perfect crystal gives at first, and nothing of when it yields or breaks. Our DFT code, VASP or ABINIT gives the forces and stresses, and our own scripts fit the constants to them. Outside our DFT code they also relax the atoms, and they correct VASP's stress for its cutoff."}, "notes": ["VASP strained the relaxed crystal, in revTPSS."], "values": {"bulk_modulus_in_GPa": null, "shear_modulus_in_GPa": null, "Young's_modulus_in_GPa": null}, "structure": {"cell": {"a": 12.104}, "sites": [["Ca", "24c", 0.125, 0, 0.25], ["Fe", "16a", 0, 0, 0], ["Si", "24d", 0.375, 0, 0.25], ["O", "96h", 0.0392, 0.0496, 0.6556]], "relaxed_in": "revTPSS", "starting_structure": "a measured one from the Crystallography Open Database"}, "notes_on_the_results": {"notes": ["Stiffness: no result. A strained cell's calculation didn't finish."]}, "run_times": {"this_calculation": ["The learned potential PET-OMat, finite-difference Hessian to precondition DFT's relaxation (80 atoms): 42 s on 4 vCPUs (AMD EPYC).", "VASP, revTPSS relaxation in a fixed cell for the elastic constants, unfinished (80 atoms, 3×3×3 k-mesh, spin-polarised): 5.0 h on 32 vCPUs (AMD EPYC).", "Together these used 160 vCPU-hours."]}}